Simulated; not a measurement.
{"formula": "CeIr3B2", "space_group": "P6/mmm", "property": "plasma frequency and Fermi velocity", "method": {"name": "r²SCAN", "program": "The DFT code and BoltzTraP2 26.3.1", "known_error": "In our tests on 28 metals, its plasma frequencies missed the measured ones by 13% in the median and were mostly too high, most of all in the magnets Fe and FeSn, at 1.7 and 2.6 times the measured."}, "notes": ["BoltzTraP2 interpolated the bands from 528 irreducible k-points. The sums over the Fermi surface are at 300 K, without spin–orbit coupling. The plasma frequency is Drude's, unscreened. All electrons are taken to have one mean free path λ, which isn't calculated. Correlations that make electrons heavier are left out.", "These are the figures of the magnetic order that is given, and can change much with that order.", "Where Ce's 4f states lie at the Fermi level, their correlation can make the real velocity and plasma frequency far lower.", "The remaining notes are on the crystal's structure and ground state.", "r²SCAN leaves the 4f electron of trivalent Ce at the Fermi level, which can make an insulator a metal. A partly filled 4f shell has several states in r²SCAN, and a calculation can end in one that is up to 0.1 eV per atom above the lowest.", "r²SCAN can give a metal moments that are too large, or that the real one lacks, and can choose the wrong order."], "caution": "The crystal's structure or ground state is in some doubt; see the notes after the results.", "structure": {"cell": {"a": 5.559, "c": 3.047}, "sites": [["Ce", "1a", 0, 0, 0], ["Ir", "3g", 0.5, 0, 0.5], ["B", "2c", "1/3", "2/3", 0]], "relaxed_in": "r²SCAN", "starting_structure": "a measured one from the Crystallography Open Database"}, "values": {"plasma_frequency_eV": 3.09, "rms_fermi_velocity_1e5_m_per_s": 3.7, "resistivity_times_mean_free_path_1e-16_ohm_m2": 21.0, "lowest_plasma_frequency_eV": 2.55, "highest_plasma_frequency_eV": 3.95, "resistivity_times_mean_free_path_along_best_axis_1e-16_ohm_m2": 12.6, "resistivity_times_mean_free_path_along_worst_axis_1e-16_ohm_m2": 31.5, "spin_polarisation_of_current_percent": -29}, "ground_state": {"method": "r²SCAN", "program": "dft", "energy_above_hull_meV_per_atom": 5, "magnetic_order": "ferromagnetic", "kind_of_order_is_decided_in_this_method": false}, "notes_on_the_results": {"notes": ["The plasma frequency is 2.55 eV in the ab plane and 3.95 along c, with a root mean square of 3.09.", "The resistivity times λ is 31.5 × 10⁻¹⁶ Ω m² in the ab plane and 12.6 along c, with a harmonic mean of 21.0.", "The mean plasma frequency is 1.83 eV for the majority spin and 2.48 eV for the minority spin, which add in squares. In these sums the two spins have 0.21 and 0.15 states per eV and atom, with root-mean-square velocities of 2.90 and 4.55 × 10⁵ m/s. With one relaxation time, the current's spin polarisation is 29%, in favour of the minority spin.", "The remaining notes are on the crystal's structure and ground state.", "The magnetic order is undecided, since the lowest states are too close to rank with confidence."]}, "run_times": {"this_property": ["r²SCAN single point with band energies (6 atoms, 1,600 k-points, bands at 96 k-points, spin-polarised): 81 s on 4 vCPUs (AMD EPYC).", "r²SCAN single point with band energies, 4 runs (6 atoms, 1,600 k-points, spin-polarised): from 20 s (bands at 320 k-points) to 34 s (bands at 528 k-points) on 16 vCPUs (AMD EPYC), summing to 1.9 min.", "BoltzTraP2, band interpolation and Boltzmann transport, 3 runs (6 atoms, 11 bands): from 6 s (96 irreducible k-points) to 11 s (228 irreducible k-points) on 4 vCPUs (AMD EPYC), summing to 26 s.", "Together these used 37 vCPU-minutes."]}}